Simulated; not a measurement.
{"formula": "Nb5GaGe2", "space_group": "I4/mcm", "property": "optical response and colour of a metal", "method": {"name": "r²SCAN", "program": "dft", "known_error": "In our tests on 21 metals, its reflectance near 633 nm missed the measured one by 4 percentage points in the median, but by 19 to 28 in copper, TiN and AuAl₂, and in an earlier test by 38 in VN."}, "notes": ["The spectrum is that of independent particles, without local fields or spin–orbit coupling. The free electrons' damping isn't calculated, but taken as 0.1 eV. The transitions between bands are smeared by 0.1 eV, and their lifetimes, which would smooth peaks and dips, are left out.", "A reflectance is a flat surface's at normal incidence, and the colour is that of its mirror reflection in daylight. They and ε are means over polarisations. The film is free-standing and has that mean ε, and the sunlight is AM1.5G. The sphere is far smaller than the wavelength, and a value for a range is a mean over photon energy.", "The lowest plasmon is taken as the first energy at which ε₁ rises through zero with an ε₂ under 2, or under 5 if that zero is sharp. The strongest peak of energy loss can lie far higher. Over 8 eV ε₁ often grazes zero, so the plasmon can be many eV wide, and another zero could have counted. Its energy hasn't been tested against measurement."], "values": {"unscreened_plasma_energy_of_free_electrons_eV": 2.87, "least_unscreened_plasma_energy_over_polarisations_eV": 2.6, "polarisation_of_plasmon_and_onset": "along c", "lowest_plasmon_eV": 20.15, "interband_onset_eV": null, "reflectance_percent": {"450 nm": 51, "550 nm": 53, "633 nm": 54, "650 nm": 55}, "permittivity_at_633_nm": {"ε1": 3.4, "ε2": 24}, "interband_ε2": {"0.5 eV": 66, "0.75 eV": 46, "1 eV": 37, "1.25 eV": 32, "1.5 eV": 28, "2 eV": 23, "3 eV": 17, "5 eV": 11}, "colour_CIELAB": {"L*": 78, "a*": 0, "b*": 2, "C*": 2}, "sunlight_absorbed_by_an_opaque_piece_percent": 43, "daylight_through_a_10_nm_film_percent": 20, "width_of_hyperbolic_range_eV": 0.0, "absorption_of_a_small_sphere_in_water_um2_per_um3": {"400 to 700 nm": 12, "700 to 1350 nm": 4.4}, "mean_interband_ε2_from_800_to_2500_nm": 40}, "structure": {"cell": {"a": 10.221, "c": 5.111}, "sites": [["Nb", "4b", 0, 0.5, 0.25], ["Nb", "16k", 0.0764, 0.2223, 0], ["Ga", "4a", 0, 0, 0.25], ["Ge", "8h", 0.1649, 0.6649, 0]], "relaxed_in": "r²SCAN", "starting_structure": "a guess, made by putting other elements into another crystal's structure, and relaxing or resizing it with learned potentials"}, "ground_state": {"method": "r²SCAN", "program": "dft", "energy_above_hull_meV_per_atom": 0, "magnetic_order": "none"}, "notes_on_the_results": {"notes": ["The free electrons' plasma energy is 2.87 eV (2.6 across c and 3.3 along c). The plasmon is given for light polarised along c, where the crystal conducts best. That polarisation's ε₁ first rises through zero at 1.55 eV, but with an ε₂ of 26 that is too damped to count as a plasmon. The lowest zero that is sharp, or has little loss, is the plasmon at 20.15 eV.", "Up to 8 eV, the mean ε₂ of the transitions between bands has a local peak of 11 at 6.5 eV. For light polarised along c, the ε₂ of the transitions between bands is already over 1 at 0.3 eV, the lowest energy that is looked at, so no onset is given. A clear window, in which it stays under 1 just above the plasmon, is looked for only where the plasmon lies under 5 eV.", "The absorption of a small sphere of it in water has no strong, clear peak between 0.5 and 5 eV, but rises to 48 μm² per μm³ by 5 eV. The sphere's plasmon needs ε₁ near −3.5 and a small ε₂.", "From 0.67 eV to 1.54 eV, ε₁ is negative for one polarisation and positive for another, and that is the widest of several such stretches. But to count as hyperbolic it has to be larger in size than ε₂ in both, and no such range is 0.05 eV wide. Within that stretch it comes nearest at 1.28 eV, where ε is 7.4 + 31i across c and −3.3 + 33i along c."]}, "run_times": {"this_property": ["r²SCAN single point with independent-particle optics (16 atoms, 320 k-points, 80-point k-mesh for the optics, 238 bands, k·p interpolation between the k-points): 2.2 min on 4 vCPUs (AMD EPYC)."]}}